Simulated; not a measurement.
{"formula": "Rb5NpO6", "space_group": "C2/m", "property": "relaxed structure and formation energy", "method": {"name": "r²SCAN", "program": "dft", "known_error": "On compounds of Pa to Cm in our tests, with or without rVV10, it missed over 50 measured formation enthalpies by 0.07 to 0.08 eV per atom and 147 volumes by 2.2% on average."}, "notes": ["A learned potential took the relaxation's first steps, and DFT finished it. No distortion of lower symmetry was looked for, except any that an order of spins or orbitals brings, so the crystal may be unstable against one.", "The values with spin–orbit coupling rest on a further run, with no atom moved. All the others leave it out. With Pa to Cm we haven't tested the coupling's effect on the formation energy against measurement, and it can differ much between functionals and between programs.", "The hull is built from a list of measured and predicted phases of these elements, in the same method. Most of those were relaxed by a learned potential and then loosely by DFT, which in a few left the potential's cell as it was.", "In our tests the cohesive energies of Th to Cm missed by up to 1 eV per atom.", "A label such as Rb1 counts that element's sites, in the structure's order.", "The formation energy is relative to bcc Rb, α-Np and O₂ molecules.", "Our list of phases has no other structure of this formula, so none was compared.", "Neptunium has no stable isotope, so this crystal is radioactive.", "Where empty 5f levels set the gap, that in r²SCAN can be far narrower than a hybrid functional's, and we haven't tested it against measurement.", "With spin–orbit coupling a gap in r²SCAN is usually too narrow, so it needn't be nearer the real one than the gap without."], "values": {"formation_energy_eV_per_atom": -2.163, "energy_above_hull_meV_per_atom": 0, "cohesive_energy_eV_per_atom": 4.26, "band_gap_eV": 1.57, "gap_is_direct": true, "least_direct_gap_eV": 1.57, "density_g_per_cm3": 5.14, "volume_Å3_per_atom": 20.46, "magnetic_order": "none", "formation_energy_with_spin_orbit_eV_per_atom": -2.196, "band_gap_with_spin_orbit_eV": 1.26, "least_direct_gap_with_spin_orbit_eV": 1.27, "dimensions_of_bonding": 3, "is_polar": false, "nearest_neighbours_Å": {"Np–O": 2.03, "Rb–O": 2.78}, "neighbours": {"Rb1": "6 O (4 at 2.78 and 2 at 3.48 Å)", "Rb2": "6 O (2 at 2.79, 2 at 2.80 and 2 at 3.39 Å)", "Rb3": "6 O (2 at 2.85, 2 at 2.86 and 2 at 2.88 Å)", "Np": "6 O (2 at 2.03 and 4 at 2.04 Å) [NpO₆ octahedron]", "O1": "1 Np at 2.03 Å and 5 Rb (2 at 2.79, 2 at 2.86 and 1 at 3.48 Å)", "O2": "1 Np at 2.04 Å and 5 Rb (4 at 2.78 to 2.88 and 1 at 3.39 Å)"}, "shortest_distances_of_other_pairs_Å": {"Rb–Rb": 3.82, "Rb–Np": 3.83}, "lowest_mixture_of_other_formulas": [{"formula": "Rb6NpO6", "space_group": "R-3", "share_of_atoms": 0.542, "formation_energy_eV_per_atom": -2.056, "structure_is_by_analogy": true}, {"formula": "Rb2NpO4", "space_group": "I4/mmm", "share_of_atoms": 0.292, "formation_energy_eV_per_atom": -2.708, "structure_is_from": "the Materials Project"}, {"formula": "Rb2O2", "space_group": "Immm", "share_of_atoms": 0.167, "formation_energy_eV_per_atom": -1.125, "structure_is_from": "the Materials Project"}], "energy_above_that_mixture_meV_per_atom": -72}, "structure": {"cell": {"a": 6.809, "b": 11.644, "c": 6.607, "beta": 110.34}, "sites": [["Rb", "2a", 0, 0, 0], ["Rb", "4g", 0, 0.3308, 0], ["Rb", "4h", 0, 0.1658, 0.5], ["Np", "2d", 0, 0.5, 0.5], ["O", "4i", 0.3216, 0, 0.6905], ["O", "8j", 0.1862, 0.3769, 0.6924]], "relaxed_in": "r²SCAN", "before_relaxation": {"source": "a calculated one from the Alexandria database", "space_group": "C2/m", "cell": {"a": 6.88, "b": 11.824, "c": 6.716, "beta": 110.47}, "sites": [["Rb", "2a", 0, 0, 0], ["Rb", "4g", 0, 0.3359, 0], ["Rb", "4h", 0, 0.1666, 0.5], ["Np", "2d", 0, 0.5, 0.5], ["O", "4i", 0.3211, 0, 0.6877], ["O", "8j", 0.1854, 0.3779, 0.6923]]}}, "notes_on_the_results": {"notes": ["The relaxed crystal is itself among the listed phases, one built by analogy with a form of Na₅NpO₆.", "No moments survive from a start with parallel spins.", "The band gap is direct, at the zone-boundary point k = (0.5, 0.5, −0.5). The conduction bands are as low at the zone-boundary point k = (0, 1, 0.5), to within 0.01 eV. Here k is in the reciprocal axes of the conventional cell."]}, "run_times": {"relaxation_and_ground_state": ["The learned potential PET-OMat, first guess at the structure, which DFT may not use (12 atoms): 14 s on 4 vCPUs (Intel Xeon).", "r²SCAN single point, 3 runs (12 atoms): from 4 s (3×3×3 k-mesh) to 17 s (36 k-points, spin-polarised) on 4 vCPUs (AMD EPYC), summing to 32 s.", "r²SCAN single point (12 atoms, 36 k-points, spin-polarised): 22 s on 16 vCPUs (AMD EPYC).", "r²SCAN relaxation (12 atoms, 36 k-points, 5 steps): 76 s on 4 vCPUs (Intel Xeon).", "r²SCAN single point with band energies (12 atoms, 36 k-points, bands at 98 k-points): 11 s on 16 vCPUs (Intel Xeon).", "r²SCAN single point with band energies (12 atoms, 36 k-points, bands at 58 k-points): 9 s on 4 vCPUs (AMD EPYC).", "r²SCAN+SOC single point with band energies, 2 runs (12 atoms, 3×3×3 k-mesh): 12 s (bands at 10 k-points) and 1.9 min (with a search for the band edges over many further k-points) on 16 vCPUs (AMD EPYC).", "Together these used 52 vCPU-minutes."]}}